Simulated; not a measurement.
{"formula": "Ca2Ni3AgSb4", "space_group": "P-4m2", "property": "Bader charges", "method": {"name": "r²SCAN, with Bader's analysis of the density", "program": "our DFT code", "known_error": "In our tests on over 100 crystals, our DFT code's and VASP's mean charges of an element differed by 0.01 e in the median, and by about 0.3 e at most, in perchlorates, where our DFT code's match a calculation with all the electrons."}, "notes": ["Sites are numbered by element in the order of the structure's list, and are given only where an element's atoms differ by 0.05 e or more.", "A Bader charge is not an oxidation state: in a salt it's usually smaller, and in an alloy it also counts how the atoms share the space.", "Our own script averages the atoms' charges, and gives any maximum of the density on a bond between two like atoms of a non-metal or metalloid to those atoms.", "Electrons between the atoms, as in an electride, count as an atom's unless the density has a maximum there.", "The values leave out spin–orbit coupling."], "structure": {"cell": {"a": 4.464, "c": 10.476}, "sites": [["Ca", "2g", 0, 0.5, 0.248], ["Ni", "1a", 0, 0, 0], ["Ni", "2g", 0, 0.5, 0.6186], ["Ag", "1b", 0.5, 0.5, 0], ["Sb", "1c", 0.5, 0.5, 0.5], ["Sb", "1d", 0, 0, 0.5], ["Sb", "2g", 0, 0.5, 0.8552]], "relaxed_in": "r²SCAN", "starting_structure": "a calculated one from the Alexandria database"}, "values": {"mean_charges_e": {"Ca": 1.44, "Ni": -0.37, "Ag": -0.3, "Sb": -0.37}, "charges_of_unlike_sites_e": {"Ni1": -0.2, "Ni2": -0.45, "Sb1": -0.18, "Sb2": -0.18, "Sb3": -0.56}, "mean_basin_volumes_Å3": {"Ca": 14.6, "Ni": 16.6, "Ag": 20.8, "Sb": 27.2}}, "ground_state": {"method": "r²SCAN", "program": "our DFT code", "energy_above_hull_meV_per_atom": 79, "magnetic_order": "none"}, "run_times": {"this_property": ["Our DFT code, r²SCAN single point with Bader charges (10 atoms, 432 k-points): 1.8 min on 4 vCPUs (Intel Xeon)."]}}